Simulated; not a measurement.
{"material": "amorphous La₀.₈Si₀.₂O₀.₉₇N₀.₄₂ on Si", "family": "amorphous insulators on silicon, germanium and other cubic channels", "design": {"channel": "Si", "host": "La", "guest": "Si", "share": 0.2, "nitrogen": 0.3}, "what": "one cell of amorphous La₀.₈Si₀.₂O₀.₉₇N₀.₄₂", "formula": "La33N17O40Si8", "method": "Quenched from the melt with the learned potential PET-MAD, which also gave the vibrations, and relaxed with its cell in r²SCAN (our DFT code). The gap with vibrations is from one snapshot, so its difference from the gap at rest is noisy. A gap is at Γ. It passes over one filled level for every 20 anions, and up to as many empty ones that are spread over fewer than ten atoms. The optical permittivity is from r²SCAN in VASP.", "check_against_measurements": {"summary": "This method failed its check, against internal photoemission from one group on 12 channels and photoemission from seven groups on silicon. Between channels, a change in the insulator's conduction edge over the channel's valence edge was 0.68 eV off (root mean square), where 0.5 was allowed and predicting no change gives 0.70. A change of insulator was 0.69 eV off for electrons, against 0.64, and 0.87 for holes, against 0.92. Without silica, both were about twice as far off as predicting no change. Against internal photoemission, the conduction edges of insulators other than silica lay 0.5 eV too low on silicon, on average, and 0.5 eV too high on germanium. Barriers for holes were 0.7 eV too high on average, and Al₂O₃'s and HfO₂'s on silicon 0.9 to 2.3 eV too high. Nine of the alloy channels weren't compared, SiGe among them. The channel's gap, which the barrier for electrons subtracts, is unchecked, as are the density, the permittivity and the bonds.", "properties": {}}, "caveats": ["By our own rule, a cell is partly crystallised if its cations' strongest Bragg peak is over half a perfect crystal's. Glassy ones have 0.15 to 0.4 of it, and some lie between.", "The hybrid's gaps of these glasses can miss those of real films by about 2 eV either way. Silica's is 9.9 eV against a measured 8.9 (Afanas'ev and Stesmans, 2000)."], "quench_ps": 13.8, "partly_crystallised": false, "density_g_cm3": 5.597, "optical_permittivity_zz": 4.474, "gap_ev": {"r2scan": 2.676, "hse06": 3.472, "dielectric_dependent_pbe0": 4.006, "dielectric_dependent_pbe0_with_vibrations": 3.759}, "cations": {"La": {"anions_around": 6.152, "median_bond_angstrom": 2.505}, "Si": {"anions_around": 4.0, "median_bond_angstrom": 1.694}}, "largest_force_left_ev_angstrom": 0.02, "structure_from_learned_potential": {"lattice_angstrom": [[11.925, 0.0, 0.0], [0.0, 11.925, 0.0], [0.0, 0.0, 11.925]], "sites_fractional": [["O", 0.0138, 0.9169, 0.6344], ["La", 0.5599, 0.4195, 0.8205], ["N", 0.9409, 0.2787, 0.6658], ["O", 0.7702, 0.3267, 0.824], ["La", 0.3567, 0.3106, 0.5978], ["La", 0.4934, 0.8082, 0.2905], ["N", 0.7883, 0.456, 0.204], ["La", 0.6874, 0.1537, 0.7628], ["O", 0.0901, 0.7395, 0.1031], ["O", 0.7437, 0.2084, 0.5739], ["La", 0.1232, 0.2285, 0.7553], ["O", 0.8477, 0.3791, 0.4745], ["Si", 0.6952, 0.8633, 0.6615], ["O", 0.4444, 0.4597, 0.4915], ["N", 0.679, 0.8086, 0.7963], ["La", 0.3659, 0.4614, 0.2646], ["La", 0.5555, 0.6395, 0.0372], ["La", 0.9291, 0.1302, 0.0024], ["N", 0.38, 0.9423, 0.3701], ["La", 0.4037, 0.0099, 0.564], ["O", 0.0484, 0.7562, 0.8253], ["O", 0.5436, 0.2862, 0.6779], ["Si", 0.3225, 0.544, 0.8053], ["La", 0.8777, 0.2914, 0.2766], ["N", 0.6681, 0.221, 0.3158], ["O", 0.6489, 0.5341, 0.4779], ["O", 0.2505, 0.1736, 0.9035], ["O", 0.5725, 0.8903, 0.6039], ["N", 0.1838, 0.7795, 0.3382], ["Si", 0.3887, 0.8988, 0.0421], ["Si", 0.524, 0.5706, 0.5204], ["N", 0.5398, 0.5269, 0.198], ["La", 0.4264, 0.1617, 0.9898], ["N", 0.7857, 0.7702, 0.5979], ["N", 0.0749, 0.0357, 0.8614], ["N", 0.4772, 0.9949, 0.1001], ["O", 0.7958, 0.0367, 0.8939], ["O", 0.2316, 0.1387, 0.6058], ["O", 0.3691, 0.4246, 0.7585], ["La", 0.2067, 0.192, 0.2503], ["La", 0.0738, 0.6083, 0.2401], ["La", 0.7568, 0.0402, 0.457], ["La", 0.1813, 0.8849, 0.7506], ["N", 0.9274, 0.1727, 0.4497], ["O", 0.4249, 0.5859, 0.8905], ["N", 0.1304, 0.1177, 0.0863], ["La", 0.2348, 0.686, 0.0039], ["O", 0.554, 0.0688, 0.8701], ["La", 0.1067, 0.9159, 0.165], ["La", 0.6234, 0.339, 0.1515], ["N", 0.3866, 0.2624, 0.1936], ["O", 0.3626, 0.9183, 0.7261], ["O", 0.6437, 0.9411, 0.3243], ["O", 0.8912, 0.4929, 0.7572], ["O", 0.7609, 0.9875, 0.6612], ["O", 0.9214, 0.963, 0.1137], ["O", 0.0823, 0.3368, 0.2497], ["La", 0.7408, 0.619, 0.7105], ["La", 0.4695, 0.7678, 0.7523], ["O", 0.4638, 0.8267, 0.945], ["O", 0.6596, 0.7584, 0.153], ["O", 0.9052, 0.9379, 0.3921], ["La", 0.0613, 0.4303, 0.4887], ["O", 0.0138, 0.5119, 0.0688], ["O", 0.8939, 0.7003, 0.3071], ["Si", 0.244, 0.8985, 0.3876], ["O", 0.3656, 0.7883, 0.1263], ["La", 0.7175, 0.5945, 0.299], ["La", 0.6388, 0.9336, 0.9658], ["O", 0.2286, 0.8953, 0.5285], ["Si", 0.8991, 0.3547, 0.781], ["O", 0.2148, 0.5119, 0.8893], ["O", 0.6839, 0.5546, 0.9134], ["O", 0.544, 0.5908, 0.6561], ["La", 0.9532, 0.7701, 0.4925], ["N", 0.0621, 0.6117, 0.5559], ["La", 0.2523, 0.6639, 0.5038], ["N", 0.2812, 0.654, 0.7243], ["La", 0.6204, 0.325, 0.4779], ["O", 0.1717, 0.3847, 0.6321], ["O", 0.1658, 0.0104, 0.3424], ["O", 0.8188, 0.2641, 0.0857], ["O", 0.4626, 0.1842, 0.472], ["N", 0.9949, 0.3318, 0.8883], ["La", 0.8108, 0.8647, 0.2304], ["La", 0.14, 0.3851, 0.033], ["La", 0.9071, 0.9031, 0.7946], ["La", 0.5025, 0.1043, 0.2868], ["O", 0.2418, 0.5389, 0.1321], ["La", 0.8432, 0.4528, 0.0078], ["Si", 0.1789, 0.0635, 0.9596], ["O", 0.4663, 0.6757, 0.4552], ["O", 0.2077, 0.5161, 0.3832], ["Si", 0.8699, 0.2606, 0.5441], ["La", 0.0672, 0.0515, 0.5097], ["O", 0.5508, 0.307, 0.9697], ["La", 0.0737, 0.5812, 0.7512], ["N", 0.2599, 0.9427, 0.988]]}, "structure_after_r2scan": {"lattice_angstrom": [[11.985, 0.457, -0.465], [0.457, 11.715, 0.415], [-0.465, 0.415, 12.068]], "sites_fractional": [["O", 0.0174, 0.9282, 0.6155], ["La", 0.579, 0.429, 0.8265], ["N", 0.9389, 0.3008, 0.6711], ["O", 0.7774, 0.3063, 0.8285], ["La", 0.3477, 0.3406, 0.5994], ["La", 0.4718, 0.8202, 0.3006], ["N", 0.8961, 0.4589, 0.2241], ["La", 0.6764, 0.1552, 0.7484], ["O", 0.0688, 0.742, 0.1272], ["O", 0.7421, 0.2298, 0.5674], ["La", 0.1272, 0.2258, 0.7728], ["O", 0.8171, 0.4255, 0.4974], ["Si", 0.6981, 0.8709, 0.6437], ["O", 0.4345, 0.4968, 0.499], ["N", 0.7087, 0.8107, 0.7801], ["La", 0.3667, 0.4154, 0.2726], ["La", 0.5303, 0.6167, 0.0764], ["La", 0.9209, 0.1248, 0.9834], ["N", 0.3541, 0.9723, 0.3614], ["La", 0.4027, 0.0244, 0.5642], ["O", 0.0688, 0.752, 0.8374], ["O", 0.5325, 0.2882, 0.6618], ["Si", 0.3362, 0.561, 0.8072], ["La", 0.9432, 0.2662, 0.2589], ["N", 0.6588, 0.2105, 0.3247], ["O", 0.6317, 0.5767, 0.4623], ["O", 0.2319, 0.1532, 0.9534], ["O", 0.5642, 0.893, 0.6004], ["N", 0.1773, 0.7959, 0.3663], ["Si", 0.4002, 0.8782, 0.0352], ["Si", 0.5189, 0.598, 0.5261], ["N", 0.553, 0.4704, 0.2321], ["La", 0.4349, 0.1445, 0.9708], ["N", 0.7867, 0.7977, 0.5629], ["N", 0.0782, 0.032, 0.8394], ["N", 0.4493, 0.9846, 0.1126], ["O", 0.8123, 0.0311, 0.8654], ["O", 0.2407, 0.1672, 0.6133], ["O", 0.3829, 0.4386, 0.7624], ["La", 0.2398, 0.1164, 0.1922], ["La", 0.0585, 0.5731, 0.2293], ["La", 0.7663, 0.0653, 0.4475], ["La", 0.2031, 0.8718, 0.7432], ["N", 0.9327, 0.2204, 0.4582], ["O", 0.4509, 0.5941, 0.8814], ["N", 0.1019, 0.0293, 0.0789], ["La", 0.1964, 0.7004, 0.0134], ["O", 0.5709, 0.0535, 0.8682], ["La", 0.0297, 0.9021, 0.2114], ["La", 0.6328, 0.3195, 0.1337], ["N", 0.3892, 0.257, 0.1517], ["O", 0.3782, 0.9276, 0.7229], ["O", 0.6192, 0.9453, 0.3387], ["O", 0.8691, 0.4965, 0.7875], ["O", 0.7436, 0.0025, 0.6407], ["O", 0.8398, 0.9522, 0.0942], ["O", 0.1232, 0.2869, 0.1951], ["La", 0.7792, 0.6048, 0.6221], ["La", 0.4989, 0.7696, 0.7587], ["O", 0.5, 0.8196, 0.9598], ["O", 0.6422, 0.72, 0.1993], ["O", 0.8949, 0.958, 0.3544], ["La", 0.0398, 0.4408, 0.5142], ["O", 0.041, 0.5301, 0.0262], ["O", 0.8908, 0.7043, 0.311], ["Si", 0.2303, 0.9208, 0.3969], ["O", 0.3798, 0.7626, 0.1209], ["La", 0.7523, 0.5615, 0.3078], ["La", 0.6833, 0.9096, 0.9479], ["O", 0.2347, 0.9263, 0.5352], ["Si", 0.8966, 0.3532, 0.7916], ["O", 0.2424, 0.5301, 0.8967], ["O", 0.6685, 0.4941, 0.0024], ["O", 0.5663, 0.5947, 0.6576], ["La", 0.9603, 0.7888, 0.4836], ["N", 0.9862, 0.6077, 0.5884], ["La", 0.2571, 0.6541, 0.505], ["N", 0.285, 0.6716, 0.7147], ["La", 0.6002, 0.3446, 0.4541], ["O", 0.1615, 0.4104, 0.668], ["O", 0.1338, 0.031, 0.3461], ["O", 0.8346, 0.2635, 0.092], ["O", 0.4293, 0.25, 0.4285], ["N", 0.0031, 0.3209, 0.8956], ["La", 0.7587, 0.866, 0.241], ["La", 0.1797, 0.3807, 0.0304], ["La", 0.9212, 0.9003, 0.7732], ["La", 0.4954, 0.1157, 0.2867], ["O", 0.2457, 0.5271, 0.1467], ["La", 0.8673, 0.4535, 0.0128], ["Si", 0.17, 0.0218, 0.9574], ["O", 0.4421, 0.7143, 0.4803], ["O", 0.1834, 0.5022, 0.407], ["Si", 0.8581, 0.2917, 0.5497], ["La", 0.0812, 0.085, 0.5243], ["O", 0.5566, 0.286, 0.9522], ["La", 0.0658, 0.5668, 0.775], ["N", 0.2731, 0.9099, 0.9557]]}, "run_times": ["r²SCAN and HSE06 on the channel's crystal in our DFT code (8 atoms): 26 s on 16 vCPUs (Intel Xeon).", "melt, quench and vibrations of the glass with PET-MAD, 6 runs (98 atoms): 1,778 to 2,466 s each on 4 vCPUs (AMD EPYC).", "r²SCAN relaxation of the glass in our DFT code, 6 runs (98 atoms): 191 to 949 s each on 16 vCPUs (AMD EPYC, Intel Xeon).", "levels of the glass in our DFT code, once with HSE06 and twice with dielectric-dependent PBE0, 6 runs (98 atoms): 305 to 619 s each on 16 vCPUs (AMD EPYC, Intel Xeon).", "melt and quench of the insulator on the channel with PET-MAD, 10 runs (212 atoms): 501 to 1,401 s each on 16 vCPUs (AMD EPYC, Intel Xeon).", "r²SCAN relaxation of the stack in our DFT code, 10 runs (212 atoms): 204 to 372 s each on 16 vCPUs (AMD EPYC, Intel Xeon)."]}